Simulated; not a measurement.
{"material": "amorphous SiO₂/largely crystalline HfO₂ with an oxide layer of 75% Pa and 25% B", "family": "dipole layers between amorphous silica and largely crystalline hafnia", "design": {"dopant": "B", "codopant": "Pa", "share": 75}, "added_cations_1e14_per_cm2": {"B": 1.81, "Pa": 5.44}, "method": "Learned potentials made this structure. NEP89 quenched the two films, and PET-MAD relaxed them, and then, with every mass set to 25 u, melted the middle of the stack at 5000 K, held it at 3200 K for 4.5 ps, cooled it to 1400 K in 9 ps and then to 100 K, and relaxed it. r²SCAN at 500 eV (PAW, Γ point, dipole correction) then relaxed it for up to 12 steps, towards 0.12 eV/Å. Atoms tagged 0 stayed where the potentials put them, and those tagged 2 moved as one body. The undoped stacks' and crystalline oxides' values were calculated beforehand in the DFT code, with the same PAW files. A threshold shift is the vacuum step of a blank, which is the same stack with a layer of HfO₂, less this stack's.", "check_against_measurements": "This method missed its check: for six elements, differences between mean shifts were 0.32 V off, where 0.25 was allowed and predicting no change gives 0.44. That supports a large change's direction, and not its size. The other quantities are unchecked. No measured shift was compared for B. No measured shift was compared for Pa.", "limits": "There is no silicon channel, gate metal or fixed charge, and the layer was put at the interface by hand. The potentials have no explicit long-range electrostatics. PET-MAD's energies favour large dipoles more than r²SCAN's do, so it probably exaggerates differences between layers. The slab's free faces can set its gap. The melt's height is fixed by an assumed volume for each oxide, which the added thickness mostly repeats.", "note": "This is one small glass. Its step scatters from glass to glass by 0.6 to 1.2 V, depending on the layer, so only the mean of many is a prediction. A state's shares are as the DFT code divides it among the atoms, and another division would give other shares.", "zero_of_the_shifts": "The blank only adds HfO₂ to HfO₂, which should shift nothing, yet its vacuum step lies 0.26 ± 0.05 V from that of the stack with no layer, for an unknown cause. So the zero of these shifts is unsure by about that much, and those from the blank were mostly more negative than the measured ones. This layer's mean shift is negative from the blank and positive from the stack with no layer, so the calculation doesn't show which way it moves a threshold.", "threshold_shift_of_all_cells_V": {"mean": -0.244, "standard_error": 0.064, "cells": 126, "mean_from_the_stack_with_no_layer": 0.022}, "r2SCAN": {"vacuum_step_hafnia_less_silica_eV": -1.104, "slab_gap_eV": 3.031, "highest_filled_state_shares": {"O": 0.94, "Si": 0.0, "Hf": 0.05, "Pa": 0.01, "B": 0.0}, "lowest_empty_state_shares": {"O": 0.07, "Si": 0.0, "Hf": 0.0, "Pa": 0.92, "B": 0.0}, "threshold_shift_V": -0.185, "largest_force_left_eV_per_angstrom": 0.079, "dopants": {"B": {"effective_coordination_number": 2.96, "oxygen_bond_angstrom": 1.371, "share_of_its_oxygens_on_Si": 0.0, "share_of_its_oxygens_on_Hf": 0.67}, "Pa": {"effective_coordination_number": 5.23, "oxygen_bond_angstrom": 2.169, "share_of_its_oxygens_on_Si": 0.32, "share_of_its_oxygens_on_Hf": 0.58}}, "Si_O_Si_bridges": 41, "oxygens_on_one_Si": 14, "O_O_bonds": 0}, "structure_from_the_learned_potentials": {"cell_angstrom": [10.5, 10.5, 29.0], "elements": "O O O Si O Si Si Si Si O O O Si O O Si O O Si O Si O O Si O Si O Si O Si O O O O O Si O O Si O Si O O O O O O Si O O O O O O O Si O Si Si Si Si O Si O O O O O Si O O O O Hf O Hf Hf O O O O O O O O O Hf Hf O O O Hf O Hf O O O O Hf O Hf O O O Hf O Hf Hf O O O O Hf Hf Hf O Hf Hf O Hf O O O Hf Hf Hf O O O Hf O Hf O O O O O O O O Hf O O O O Pa O Pa O O Pa Pa O O Pa O B O O O O Pa O O B O O O O O", "tags": "10100111100101111100001100001000111111010101001000010001111010110101010022122122122221112121112222212211211121221221111211112212122111212111122211111111111111111111111111", "positions_angstrom": [[3.888, 7.002, 14.677], [8.64, 5.703, 7.305], [2.239, 9.766, 8.925], [5.654, 4.928, 6.496], [6.681, 10.021, 8.605], [5.371, 0.37, 8.378], [0.225, 4.851, 13.237], [2.743, 4.546, 11.63], [1.524, 4.774, 9.026], [6.353, 4.644, 7.942], [8.553, 8.902, 7.187], [1.55, 5.311, 12.413], [1.719, 0.686, 8.286], [0.428, 1.253, 11.708], [9.485, 6.684, 10.964], [0.136, 0.481, 13.108], [4.864, 0.83, 9.848], [2.999, 0.368, 11.534], [2.967, 1.622, 5.717], [2.766, 3.223, 5.406], [8.082, 9.222, 8.685], [2.188, 3.916, 7.775], [7.212, 8.041, 9.754], [1.902, 1.547, 11.122], [8.873, 7.211, 5.158], [7.969, 4.474, 8.152], [9.904, 9.843, 5.146], [2.728, 4.519, 6.36], [9.434, 1.176, 13.982], [0.227, 0.651, 5.687], [0.451, 7.987, 6.528], [4.494, 1.259, 5.224], [1.875, 1.468, 16.305], [9.235, 9.573, 9.717], [8.283, 4.581, 9.722], [3.454, 8.764, 8.476], [1.612, 1.683, 9.529], [5.925, 6.538, 11.335], [8.563, 2.838, 5.764], [1.322, 6.869, 18.169], [8.208, 5.837, 5.735], [7.876, 0.13, 12.117], [2.876, 1.287, 7.311], [4.33, 8.217, 19.963], [8.455, 3.114, 7.378], [5.592, 3.574, 5.63], [8.461, 3.519, 14.586], [9.53, 8.482, 5.974], [0.432, 0.506, 7.303], [6.58, 5.996, 5.687], [1.726, 0.815, 5.025], [2.735, 5.038, 10.069], [4.114, 5.325, 6.621], [0.811, 6.047, 8.314], [7.326, 1.817, 5.349], [5.723, 5.252, 12.39], [5.366, 9.229, 11.413], [4.646, 0.221, 11.359], [5.699, 7.902, 10.482], [1.43, 6.865, 7.062], [3.046, 8.065, 15.53], [1.761, 5.754, 5.911], [9.527, 5.079, 10.677], [0.276, 4.284, 9.926], [8.563, 4.352, 5.079], [4.402, 7.929, 9.51], [5.712, 1.647, 7.463], [4.436, 9.75, 7.646], [5.797, 2.002, 5.892], [1.44, 0.785, 13.992], [2.737, 7.598, 7.692], [9.898, 2.016, 5.383], [8.21, 3.044, 22.162], [9.684, 10.043, 23.546], [6.948, 2.888, 17.954], [9.685, 3.043, 23.546], [1.846, 8.293, 22.443], [6.49, 6.59, 17.994], [0.479, 4.791, 23.914], [2.959, 6.543, 22.158], [7.989, 8.105, 13.687], [5.68, 6.545, 21.964], [8.538, 1.294, 23.975], [3.287, 4.793, 23.972], [8.208, 6.546, 22.162], [4.374, 1.156, 16.691], [7.917, 1.069, 18.494], [5.265, 3.003, 16.59], [0.479, 8.294, 23.917], [10.407, 9.419, 12.741], [5.679, 10.043, 21.965], [2.688, 1.382, 18.136], [0.716, 3.518, 14.048], [0.083, 6.565, 16.13], [0.433, 3.042, 21.958], [5.728, 1.293, 23.921], [2.962, 3.043, 22.158], [8.539, 8.295, 23.975], [4.433, 3.042, 23.548], [1.576, 1.309, 20.247], [7.097, 1.294, 22.45], [3.286, 1.294, 23.971], [3.669, 7.84, 17.057], [6.566, 3.849, 12.203], [7.098, 4.794, 22.448], [3.426, 9.541, 14.973], [5.594, 6.593, 19.874], [0.257, 2.961, 19.9], [0.43, 10.042, 21.959], [6.588, 9.995, 18.052], [0.431, 6.544, 21.959], [8.54, 4.796, 23.974], [0.082, 10.057, 19.794], [7.095, 8.294, 22.451], [1.848, 4.791, 22.443], [6.857, 8.277, 20.181], [2.783, 8.602, 18.736], [7.807, 8.32, 17.7], [1.363, 4.939, 16.358], [4.43, 10.043, 23.549], [9.482, 1.364, 19.796], [1.365, 4.813, 20.23], [9.385, 4.393, 19.384], [5.496, 6.36, 15.6], [1.847, 1.294, 22.442], [9.684, 6.544, 23.546], [6.775, 8.039, 15.787], [5.728, 4.792, 23.919], [6.838, 1.015, 20.23], [4.431, 6.542, 23.549], [5.683, 3.042, 21.964], [7.737, 4.813, 18.268], [9.033, 8.108, 15.903], [9.556, 4.4, 12.166], [3.286, 8.293, 23.97], [6.347, 1.931, 14.97], [0.479, 1.294, 23.914], [4.481, 4.952, 16.638], [3.896, 5.649, 19.396], [1.562, 8.345, 20.339], [5.59, 9.923, 19.858], [2.958, 10.043, 22.159], [8.207, 10.044, 22.162], [5.727, 8.293, 23.924], [9.085, 6.67, 18.018], [2.661, 4.93, 17.959], [1.408, 10.044, 18.273], [3.512, 1.093, 14.655], [6.116, 5.788, 13.853], [5.206, 1.057, 12.627], [8.73, 8.684, 11.718], [10.399, 6.522, 19.838], [9.271, 1.674, 16.976], [6.924, 4.681, 16.109], [7.291, 2.024, 13.19], [1.458, 7.835, 15.588], [7.961, 8.098, 15.015], [6.929, 5.059, 20.144], [9.196, 4.555, 16.549], [9.565, 8.284, 20.257], [1.244, 2.986, 18.198], [0.011, 2.484, 15.668], [9.074, 9.792, 18.322], [2.533, 2.928, 11.674], [8.171, 4.279, 15.647], [3.832, 10.432, 19.021], [10.217, 5.968, 14.275], [3.941, 3.013, 14.912], [3.883, 3.044, 18.214], [4.156, 4.887, 12.275]]}, "structure_after_r2SCAN": {"cell_angstrom": [10.5, 10.5, 29.0], "elements": "O O O Si O Si Si Si Si O O O Si O O Si O O Si O Si O O Si O Si O Si O Si O O O O O Si O O Si O Si O O O O O O Si O O O O O O O Si O Si Si Si Si O Si O O O O O Si O O O O Hf O Hf Hf O O O O O O O O O Hf Hf O O O Hf O Hf O O O O Hf O Hf O O O Hf O Hf Hf O O O O Hf Hf Hf O Hf Hf O Hf O O O Hf Hf Hf O O O Hf O Hf O O O O O O O O Hf O O O O Pa O Pa O O Pa Pa O O Pa O B O O O O Pa O O B O O O O O", "tags": "10100111100101111100001100001000111111010101001000010001111010110101010022122122122221112121112222212211211121221221111211112212122111212111122211111111111111111111111111", "positions_angstrom": [[3.954, 6.791, 14.565], [8.64, 5.703, 7.305], [2.254, 9.766, 8.925], [5.654, 4.928, 6.496], [6.681, 10.021, 8.605], [5.37, 0.363, 8.358], [0.269, 4.765, 13.182], [2.796, 4.523, 11.598], [1.536, 4.773, 9.013], [6.353, 4.644, 7.942], [8.553, 8.902, 7.187], [1.59, 5.271, 12.38], [1.719, 0.686, 8.286], [0.468, 1.226, 11.684], [9.534, 6.664, 10.903], [0.193, 0.432, 13.076], [4.872, 0.81, 9.836], [3.029, 0.339, 11.53], [2.967, 1.622, 5.717], [2.766, 3.223, 5.406], [8.082, 9.222, 8.685], [2.188, 3.916, 7.775], [7.239, 8.043, 9.752], [1.942, 1.531, 11.11], [8.873, 7.211, 5.158], [7.969, 4.474, 8.152], [9.904, 9.843, 5.146], [2.728, 4.519, 6.36], [9.494, 1.104, 13.958], [0.227, 0.651, 5.687], [0.451, 7.987, 6.528], [4.494, 1.259, 5.224], [2.002, 1.333, 16.205], [9.249, 9.56, 9.706], [8.289, 4.576, 9.716], [3.464, 8.757, 8.467], [1.635, 1.683, 9.526], [5.983, 6.492, 11.305], [8.563, 2.838, 5.764], [1.473, 6.627, 18.065], [8.208, 5.837, 5.735], [7.933, 0.092, 12.059], [2.876, 1.287, 7.311], [4.48, 8.048, 19.902], [8.455, 3.114, 7.378], [5.592, 3.574, 5.63], [8.506, 3.397, 14.467], [9.53, 8.482, 5.974], [0.432, 0.506, 7.303], [6.58, 5.996, 5.687], [1.726, 0.815, 5.025], [2.753, 5.034, 10.049], [4.114, 5.325, 6.621], [0.811, 6.047, 8.314], [7.326, 1.817, 5.349], [5.791, 5.176, 12.348], [5.361, 9.176, 11.397], [4.668, 0.174, 11.329], [5.716, 7.856, 10.463], [1.43, 6.865, 7.062], [3.135, 7.885, 15.4], [1.761, 5.754, 5.911], [9.557, 5.053, 10.637], [0.291, 4.252, 9.892], [8.563, 4.352, 5.079], [4.436, 7.905, 9.472], [5.712, 1.647, 7.463], [4.441, 9.742, 7.626], [5.797, 2.002, 5.892], [1.502, 0.726, 13.944], [2.737, 7.598, 7.692], [9.898, 2.016, 5.383], [8.344, 2.834, 22.037], [9.818, 9.833, 23.421], [7.062, 2.691, 17.869], [9.819, 2.833, 23.422], [1.98, 8.083, 22.318], [6.61, 6.385, 17.883], [0.613, 4.581, 23.789], [3.093, 6.333, 22.034], [8.066, 8.046, 13.604], [5.814, 6.335, 21.84], [8.672, 1.084, 23.85], [3.421, 4.583, 23.848], [8.342, 6.336, 22.038], [4.475, 0.943, 16.568], [8.057, 0.875, 18.374], [5.374, 2.801, 16.491], [0.613, 8.084, 23.792], [10.451, 9.38, 12.68], [5.813, 9.833, 21.84], [2.805, 1.136, 18.027], [0.747, 3.402, 13.934], [0.182, 6.383, 16.096], [0.567, 2.832, 21.834], [5.861, 1.083, 23.797], [3.095, 2.833, 22.033], [8.673, 8.085, 23.85], [4.567, 2.832, 23.424], [1.706, 1.099, 20.113], [7.23, 1.084, 22.325], [3.42, 1.084, 23.847], [3.84, 7.705, 16.901], [6.602, 3.756, 12.148], [7.232, 4.584, 22.324], [3.484, 9.356, 14.804], [5.711, 6.405, 19.762], [0.363, 2.757, 19.792], [0.564, 9.832, 21.835], [6.73, 9.818, 17.927], [0.565, 6.334, 21.835], [8.674, 4.586, 23.849], [0.224, 9.851, 19.669], [7.228, 8.085, 22.327], [1.982, 4.582, 22.318], [6.999, 8.077, 20.025], [2.957, 8.35, 18.636], [7.924, 8.126, 17.626], [1.37, 4.702, 16.281], [4.564, 9.833, 23.425], [9.624, 1.153, 19.681], [1.518, 4.6, 20.089], [9.512, 4.211, 19.293], [5.548, 6.208, 15.566], [1.981, 1.084, 22.318], [9.818, 6.334, 23.421], [6.857, 7.867, 15.705], [5.862, 4.582, 23.794], [6.99, 0.815, 20.114], [4.565, 6.332, 23.424], [5.816, 2.832, 21.84], [7.842, 4.598, 18.184], [9.115, 7.923, 15.815], [9.584, 4.374, 12.116], [3.42, 8.083, 23.846], [6.491, 1.739, 14.94], [0.612, 1.084, 23.789], [4.528, 4.736, 16.552], [3.982, 5.612, 19.19], [1.682, 8.107, 20.208], [5.735, 9.736, 19.738], [3.092, 9.834, 22.034], [8.341, 9.834, 22.037], [5.86, 8.083, 23.799], [9.232, 6.48, 17.918], [2.76, 4.639, 17.875], [1.571, 9.792, 18.16], [3.607, 0.906, 14.564], [6.214, 5.696, 13.812], [5.27, 0.988, 12.593], [8.799, 8.624, 11.666], [10.556, 6.345, 19.718], [9.411, 1.562, 16.908], [6.97, 4.485, 16.035], [7.36, 1.902, 13.136], [1.554, 7.656, 15.535], [8.037, 7.95, 14.94], [7.034, 4.85, 20.04], [9.246, 4.355, 16.453], [9.69, 8.078, 20.139], [1.373, 2.781, 18.098], [0.148, 2.416, 15.623], [9.225, 9.592, 18.21], [2.589, 2.904, 11.646], [8.214, 4.107, 15.556], [3.98, 10.211, 18.895], [10.258, 5.85, 14.244], [4.087, 2.81, 14.814], [3.999, 2.822, 18.137], [4.213, 4.86, 12.227]]}, "run_times": ["melt and quench of 2 cells with the learned potential PET-MAD, 64 runs (170 atoms): 2,174 to 5,826 s each on 4 vCPUs (AMD EPYC, Intel Xeon).", "r²SCAN relaxation, 128 runs (170 atoms): 224 to 2,794 s each on 16 vCPUs (AMD EPYC, Intel Xeon).", "HSE06 single point, 4 runs (170 atoms): 547 to 1,471 s each on 16 vCPUs (AMD EPYC, Intel Xeon)."]}